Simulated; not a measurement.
{"formula": "Sb3O7F", "space_group": "Cmmm", "property": "band gap", "method": {"name": "HSE06, without phonons or spin–orbit coupling, but for the values that name the coupling", "program": "dft", "known_error": "In our tests on 31 oxides and halides of Zn, Cd, Ga, In, Ge, Sn or Sb, HSE06's gap was nearly always narrower than the measured one, by 0.55 eV on average."}, "notes": ["HSE06's band edges were sought on its k-mesh, at points where the ground state's bands lie at or near their edges, and where its own levels pointed to a narrower gap. So a place that symmetry doesn't fix is usually taken from those bands, and is only rough.", "The change that spin–orbit coupling makes to the gap is from HSE06 made self-consistent with it.", "Coordinates of k are in the reciprocal axes of the conventional cell."], "values": {"band_gap_eV": 1.1, "gap_type": "indirect", "valence_top_at": "near k = (0.35, 0, 0.5)", "conduction_bottom_at": "Γ", "least_direct_gap_eV": 1.82, "least_direct_gap_at": "Γ", "band_gap_with_spin_orbit_eV": 1.11, "least_direct_gap_with_spin_orbit_eV": 1.82}, "structure": {"cell": {"a": 6.398, "b": 10.831, "c": 3.777}, "sites": [["Sb", "2a", 0, 0, 0], ["Sb", "4i", 0, 0.3041, 0], ["O", "2d", 0, 0, 0.5], ["O", "4j", 0, 0.3184, 0.5], ["O", "8p", 0.1907, 0.1465, 0], ["F", "2b", 0.5, 0, 0]], "relaxed_in": "r²SCAN", "starting_structure": "a calculated one from the Materials Project"}, "ground_state": {"method": "r²SCAN", "program": "dft", "energy_above_hull_meV_per_atom": 39, "band_gap_eV": 0.08, "band_gap_with_spin_orbit_eV": 0.09, "magnetic_order": "none"}, "run_times": {"this_property": ["HSE06 single point with band energies, 2 runs (11 atoms): 10 s (45 k-points, bands at 1 k-point) and 25 s (147 k-points, bands at 4 k-points) on 16 vCPUs (AMD EPYC).", "HSE06+SOC single point with band energies (11 atoms, 45 k-points, bands at 1 k-point): 74 s on 16 vCPUs (AMD EPYC).", "Together these used 29 vCPU-minutes."]}}